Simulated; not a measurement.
{"formula": "Ti3NbS6", "space_group": "R-3", "property": "orbital make-up of the electronic states", "method": {"name": "r²SCAN, with Löwdin's projections of the states", "program": "our DFT code", "known_error": "In our tests on 61 crystals, our DFT code and VASP agreed within 0.05 eV on a centre and 1 point on a share nine times in ten, but another choice of orbitals often changes a share by 10 to 60% of itself, and typically moves a centre by 0.1 eV, or by 0.3 for an early metal's d and 0.7 for a metal's p."}, "notes": ["Our DFT code projects the states on free atoms' orbitals, made orthogonal by Löwdin's method, and our own script averages over energy, so counts and shares are approximate.", "A shell's centre is the mean energy of the middle 80% of its filled states, over all its element's atoms, and its marks are the means around their 10% and 90% points. Its count includes its share of the bonds, so a formally empty shell has one too.", "Energies are from the Fermi level, and states are counted down to −17 eV. A shell may have gaps between its marks, so its centre is a mean and needn't be a level. Weight in a distant band can pull a mark far out, and the centre too.", "Densities of states are of both spins, and are converged to about 5%, except beside narrow peaks and in dips. Those at the Fermi level are averaged over about 0.1 eV, so beside a steep edge they take in its tail.", "The rest of the states lies in shells that aren't named, such as most elements' outer s, or in no orbital, as between the atoms. Most metals' empty p shells aren't projected on, so their neighbours' counts and shares take in part of that weight.", "The remaining notes are on the crystal's structure and ground state.", "r²SCAN can give a metal moments that are too large, or that the real one lacks, and can choose the wrong order."], "caution": "The crystal's structure or ground state is in some doubt; see the notes after the results.", "structure": {"cell": {"a": 5.984, "c": 17.544}, "sites": [["Ti", "3a", 0, 0, 0], ["Ti", "6c", 0, 0, 0.3336], ["Nb", "3b", 0, 0, 0.5], ["S", "18f", 0.0015, 0.3378, 0.5846]], "relaxed_in": "r²SCAN", "starting_structure": "a calculated one from the Open Quantum Materials Database"}, "values": {"filled_shells": {"Ti 3d": {"electrons_per_atom": 2.8, "centre_eV": -3.19, "lower_mark_eV": null, "upper_mark_eV": -0.3}, "Nb 4d": {"electrons_per_atom": 4.1, "centre_eV": null, "lower_mark_eV": null, "upper_mark_eV": -0.3}, "S 3p": {"electrons_per_atom": 4.6, "centre_eV": -4.27, "lower_mark_eV": -6.0, "upper_mark_eV": -2.5}}, "states_at_the_fermi_level_per_eV_per_atom": 0.49, "mean_states_per_eV_per_atom_in_ranges_from_the_fermi_level": {"−1.5 to 0 eV": 0.33, "−0.3 to 0 eV": 0.52, "0 to 0.3 eV": 0.77, "0 to 1.5 eV": 0.98}, "shares_at_the_fermi_level_percent": {"Ti 3d": 61, "Nb 4d": 24, "S 3p": 11, "the rest": 5}, "states_at_the_fermi_level_per_eV_per_atom_of_its_element": {"Ti 3d": 1.0, "Nb 4d": 1.17, "S 3p": 0.089}}, "ground_state": {"method": "r²SCAN", "program": "our DFT code", "energy_above_hull_meV_per_atom": 87, "magnetic_order": "antiferromagnetic", "kind_of_order_is_decided_in_this_method": false}, "notes_on_the_results": {"notes": ["Part of Nb 4d lies far down, among the s bands, which pull its lower mark down to −9.1 eV, and can pull its centre too, which comes out at −3.24 eV, so neither is given as a value.", "Part of Ti 3d lies far down, among the s bands, which pull its lower mark down to −8.1 eV, so that isn't given as a value.", "Within 1.5 eV of the Fermi level the density of states, per eV and atom and averaged over about 0.1 eV, is highest (1.49) at +1.25 eV. Within 1.5 eV of the Fermi level it is lowest (0.009) at −1.40 eV.", "The remaining notes are on the crystal's structure and ground state.", "The magnetic order is undecided, since the lowest states are too close to rank with confidence."]}, "run_times": {"this_property": ["Our DFT code, r²SCAN single point with density of states (20 atoms, 7×7×7 k-mesh, 13×13×13 k-mesh for the density of states, spin-polarised): 5.4 min on 16 vCPUs (AMD EPYC)."]}}